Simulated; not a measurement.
{"formula": "EuCuBi", "space_group": "P6_3/mmc", "property": "band gap", "method": {"name": "HSE06, without phonons or spin–orbit coupling", "program": "dft", "known_error": "In our tests HSE06 closed several narrow gaps, of up to 0.3 eV, and an optical one of 0.75 eV. A zero can also be false where the real crystal has a lower symmetry."}, "notes": ["The run keeps the crystal's symmetry, so it could miss a gap that needs orbitals or charges to order.", "The remaining notes are on the crystal's structure and ground state.", "r²SCAN puts Eu's filled 4f levels too high, which narrows the gap of a compound of divalent Eu or closes it, and its volume can be 5% too small."], "caution": "The crystal's structure or ground state is in some doubt; see the notes after the results.", "values": {"band_gap_eV": 0.0}, "measured": ["Measured: band gap 0 eV (hexagonal ZrBeSi-type, metallic, no gap)."], "structure": {"cell": {"a": 4.582, "c": 8.433}, "sites": [["Eu", "2a", 0, 0, 0], ["Cu", "2c", "1/3", "2/3", 0.25], ["Bi", "2d", "1/3", "2/3", 0.75]], "relaxed_in": "r²SCAN+rVV10", "starting_structure": "a calculated one from the Materials Project"}, "ground_state": {"method": "r²SCAN+rVV10", "program": "dft", "energy_above_hull_meV_per_atom": 53, "band_gap_eV": 0.0, "band_gap_with_spin_orbit_eV": 0.0, "magnetic_order": "ferromagnetic"}, "notes_on_the_results": {"notes": ["It isn't counted as a half-metal in HSE06: the minority spin has a gap of 0.34 eV, but the Fermi level lies at or beyond its lower edge.", "The remaining notes are on the crystal's structure and ground state.", "Spin–orbit coupling takes the ground state's density of states at the Fermi level from 0.17 to 0.32 per eV per atom.", "r²SCAN+rVV10 can choose the wrong magnetic order in a metal."]}, "run_times": {"this_property": ["HSE06 single point with band energies, 2 runs (6 atoms, 144 k-points, bands at 4 k-points, spin-polarised): 2.6 to 3.0 min each on 16 vCPUs.", "PBEsol+U single point, 2 runs (6 atoms, 32 k-points, spin-polarised): 8 s each on 4 vCPUs (AMD EPYC).", "PBEsol+U search for the lowest filling of the orbitals (6 atoms, 32 k-points, spin-polarised, light settings): 11 s on 4 vCPUs (AMD EPYC).", "Together these used 91 vCPU-minutes."]}}